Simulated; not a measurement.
{"formula": "Sc4ZnGaAl2", "space_group": "R-3m", "property": "electric field gradients and quadrupole couplings", "method": {"name": "r²SCAN", "program": "dft", "known_error": "In our tests on 74 crystals, 83 quadrupole couplings of various elements lay typically 10% from the measured ones, and within 25% four times in five, though small ones can be far off."}, "notes": ["The gradients are for atoms at rest. Vzz is the tensor's principal value of largest size. A coupling is the size of eQVzz/h, for the isotope's tabulated quadrupole moment Q (Stone, IAEA, INDC(NDS)-0833, 2021). A site's number counts its element's sites in the structure's order."], "caution": "Some of these results are doubtful; see the notes after them.", "structure": {"cell": {"a": 4.745, "c": 23.261}, "sites": [["Sc", "6c", 0, 0, 0.1249], ["Sc", "6c", 0, 0, 0.375], ["Zn", "3a", 0, 0, 0], ["Ga", "3b", 0, 0, 0.5], ["Al", "6c", 0, 0, 0.2518]], "relaxed_in": "r²SCAN", "starting_structure": "a calculated one from the Alexandria database"}, "values": {"sites": {"Sc1": {"Vzz_1e21_V_per_m2": -0.29, "asymmetry": 0.0, "isotope": "45Sc", "quadrupole_coupling_size_MHz": 1.52, "highest_NQR_line_MHz": 0.326}, "Sc2": {"Vzz_1e21_V_per_m2": 0.35, "asymmetry": 0.0, "isotope": "45Sc", "quadrupole_coupling_size_MHz": 1.88, "highest_NQR_line_MHz": 0.402}, "Zn": {"Vzz_1e21_V_per_m2": 0.15, "asymmetry": 0.0, "isotope": "67Zn", "quadrupole_coupling_size_MHz": 0.453, "highest_NQR_line_MHz": 0.136}, "Ga": {"Vzz_1e21_V_per_m2": -0.24, "asymmetry": 0.0, "isotope": "69Ga", "quadrupole_coupling_size_MHz": 1.01, "highest_NQR_line_MHz": 0.506}, "Al": {"Vzz_1e21_V_per_m2": 0.14, "asymmetry": 0.0, "Vzz_axis": "along c (towards a neighbouring Sc)", "isotope": "27Al", "quadrupole_coupling_size_MHz": 0.483, "highest_NQR_line_MHz": 0.145}}}, "ground_state": {"method": "r²SCAN", "program": "dft", "energy_above_hull_meV_per_atom": 26, "magnetic_order": "none"}, "notes_on_the_results": {"notes": ["By Löwdin's projections, Al's p orbital along the axis of Vzz holds 0.90 electrons, and the two across it 0.92 each on average. These counts move charge from anions to cations, so they compare only between sites with like neighbours, and to about 0.03 electron. In our tests an imbalance of under 0.2 electron followed the gradient poorly.", "At Sc1, Sc2, Zn and Ga, a coarser mesh of k-points may change the gradient by up to a quarter, or by 0.04 × 10²¹ V/m² where it is small."]}, "run_times": {"this_property": ["r²SCAN single point with electric field gradients, 2 runs (8 atoms): 8 s (1,323 k-points) and 15 s (2,916 k-points) on 16 vCPUs (AMD EPYC).", "r²SCAN single point (8 atoms, 784 k-points): 20 s on 4 vCPUs (AMD EPYC).", "Together these used 7.5 vCPU-minutes."]}}